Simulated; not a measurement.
{"series": "Wet etching by H₃PO₄, with 3 further water molecules: Si–OSiH₃, with OSiH₃ or CH₃ on the centre", "what_changes": "the number of CH₃ groups on the centre", "about": "These values are gathered from the members' own records, and the series may have further members that aren't given here. A pair of members is compared in the methods that have both. The methods disagree on it if two put it in opposite orders, each by more than any stated margin, and it's otherwise too close to tell if one is within that margin. Signs are counted likewise. A percentage is null where the mean size is within the margin. Agreement between methods doesn't show that they're right.", "quantities": [{"quantity": "the free-energy barrier at 25 °C, in kJ/mol, as the largest rise from the separate reactants, their complex or an intermediate", "methods_and_checks": ["Each cluster is a free molecule, whose name gives the bond that breaks after a dash, or as atoms 1 and 2 of its SMILES, and one step's rate isn't a film's etch rate. The functionals' values are def2-TZVPD single points by PySCF 2.15.1, in SMD water unless another continuum is named, on B3LYP-D4's structures, which a learned potential proposed, and with B3LYP-D4's vibrations. Any CCSD(T) is Psi4 1.11's DLPNO, with MP2's correction to the basis limit and ωB97M-V's solvation. The separate reactants are the cluster alone, and the etchant with its waters, each at 1 mol/L but for water, which is pure. Every method's barrier is along the path whose top is the lowest found by ωB97M-V, though it may start from a minimum beside that path, and every method's highest free energy is on that same path, which needn't be the lowest by the other methods. These calculations missed their check against measurements. ωB97M-V's barriers are 13 kJ/mol (17%) off on average for molecules in water, and order 49 of 53 clearly different pairs rightly, but its differences are about as far off as the measured ones are large. Against films' etch rates it's 27 kJ/mol (30%) off for Si, Ge and their compounds, and 44 (54%) too low for metals' oxides. It orders only 24 of 35 clear pairs of films rightly, and wrongly makes nitride faster than silica in dilute HF, and Ge slower than Si in H₂O₂."], "members": [{"member": "Si(OSiH₃)₃–OSiH₃", "note": "Associative.", "ωB97M-V": 76.4, "PBE0-D3(BJ)": 77.6, "r²SCAN-D4": 76.7, "LC-ωPBE-D3(BJ)": 75.1, "ωB97M-V in C-PCM": 76.2}, {"member": "Si(OSiH₃)₂(CH₃)–OSiH₃", "note": "Associative.", "ωB97M-V": 88.0, "PBE0-D3(BJ)": 87.5, "r²SCAN-D4": 83.4, "LC-ωPBE-D3(BJ)": 83.6, "ωB97M-V in C-PCM": 93.5}, {"member": "Si(OSiH₃)(CH₃)₂–OSiH₃", "note": "Direct.", "ωB97M-V": 94.0, "PBE0-D3(BJ)": 94.3, "r²SCAN-D4": 91.7, "LC-ωPBE-D3(BJ)": 91.7, "ωB97M-V in C-PCM": 99.8}, {"member": "Si(CH₃)₃–OSiH₃", "note": "Direct.", "ωB97M-V": 104.7, "PBE0-D3(BJ)": 105.0, "r²SCAN-D4": 103.8, "LC-ωPBE-D3(BJ)": 104.4, "ωB97M-V in C-PCM": 112.3}], "agreement": {"margin": 4.0, "all methods": {"on_each_member's_sign": {"agree": 4, "disagree": 0}, "on_each_pair's_order": {"agree": 6, "disagree": 0}}, "PBE0-D3(BJ) against ωB97M-V": {"on_each_member's_sign": {"agree": 4, "disagree": 0}, "on_each_pair's_order": {"agree": 6, "disagree": 0}, "mean_difference": 0.325, "mean_absolute_difference_as_percent_of_the_mean_size": 0.6, "mean_absolute_difference_in_changes_between_members_as_percent_of_their_mean_size": 5.6}, "r²SCAN-D4 against ωB97M-V": {"on_each_member's_sign": {"agree": 4, "disagree": 0}, "on_each_pair's_order": {"agree": 6, "disagree": 0}, "mean_difference": -1.88, "mean_absolute_difference_as_percent_of_the_mean_size": 2.2, "mean_absolute_difference_in_changes_between_members_as_percent_of_their_mean_size": 17.7}, "LC-ωPBE-D3(BJ) against ωB97M-V": {"on_each_member's_sign": {"agree": 4, "disagree": 0}, "on_each_pair's_order": {"agree": 6, "disagree": 0}, "mean_difference": -2.08, "mean_absolute_difference_as_percent_of_the_mean_size": 2.3, "mean_absolute_difference_in_changes_between_members_as_percent_of_their_mean_size": 14.6}, "ωB97M-V in C-PCM against ωB97M-V": {"on_each_member's_sign": {"agree": 4, "disagree": 0}, "on_each_pair's_order": {"agree": 6, "disagree": 0}, "mean_difference": 4.67, "mean_absolute_difference_as_percent_of_the_mean_size": 5.3, "mean_absolute_difference_in_changes_between_members_as_percent_of_their_mean_size": 26.1}}}, {"quantity": "the path's highest free energy above the separate reactants at 25 °C, in kJ/mol", "methods_and_checks": ["Each cluster is a free molecule, whose name gives the bond that breaks after a dash, or as atoms 1 and 2 of its SMILES, and one step's rate isn't a film's etch rate. The functionals' values are def2-TZVPD single points by PySCF 2.15.1, in SMD water unless another continuum is named, on B3LYP-D4's structures, which a learned potential proposed, and with B3LYP-D4's vibrations. Any CCSD(T) is Psi4 1.11's DLPNO, with MP2's correction to the basis limit and ωB97M-V's solvation. The separate reactants are the cluster alone, and the etchant with its waters, each at 1 mol/L but for water, which is pure. Every method's barrier is along the path whose top is the lowest found by ωB97M-V, though it may start from a minimum beside that path, and every method's highest free energy is on that same path, which needn't be the lowest by the other methods. These calculations missed their check against measurements. ωB97M-V's barriers are 13 kJ/mol (17%) off on average for molecules in water, and order 49 of 53 clearly different pairs rightly, but its differences are about as far off as the measured ones are large. Against films' etch rates it's 27 kJ/mol (30%) off for Si, Ge and their compounds, and 44 (54%) too low for metals' oxides. It orders only 24 of 35 clear pairs of films rightly, and wrongly makes nitride faster than silica in dilute HF, and Ge slower than Si in H₂O₂."], "members": [{"member": "Si(OSiH₃)₃–OSiH₃", "ωB97M-V": 76.4, "PBE0-D3(BJ)": 77.6, "r²SCAN-D4": 76.7, "LC-ωPBE-D3(BJ)": 75.1, "ωB97M-V in C-PCM": 76.2}, {"member": "Si(OSiH₃)₂(CH₃)–OSiH₃", "ωB97M-V": 88.0, "PBE0-D3(BJ)": 87.5, "r²SCAN-D4": 83.4, "LC-ωPBE-D3(BJ)": 83.6, "ωB97M-V in C-PCM": 93.5}, {"member": "Si(OSiH₃)(CH₃)₂–OSiH₃", "ωB97M-V": 94.0, "PBE0-D3(BJ)": 94.3, "r²SCAN-D4": 91.7, "LC-ωPBE-D3(BJ)": 91.7, "ωB97M-V in C-PCM": 99.8}, {"member": "Si(CH₃)₃–OSiH₃", "ωB97M-V": 104.7, "PBE0-D3(BJ)": 105.0, "r²SCAN-D4": 103.8, "LC-ωPBE-D3(BJ)": 104.4, "ωB97M-V in C-PCM": 112.3}], "agreement": {"margin": 4.0, "all methods": {"on_each_member's_sign": {"agree": 4, "disagree": 0}, "on_each_pair's_order": {"agree": 6, "disagree": 0}}, "PBE0-D3(BJ) against ωB97M-V": {"on_each_member's_sign": {"agree": 4, "disagree": 0}, "on_each_pair's_order": {"agree": 6, "disagree": 0}, "mean_difference": 0.325, "mean_absolute_difference_as_percent_of_the_mean_size": 0.6, "mean_absolute_difference_in_changes_between_members_as_percent_of_their_mean_size": 5.6}, "r²SCAN-D4 against ωB97M-V": {"on_each_member's_sign": {"agree": 4, "disagree": 0}, "on_each_pair's_order": {"agree": 6, "disagree": 0}, "mean_difference": -1.88, "mean_absolute_difference_as_percent_of_the_mean_size": 2.2, "mean_absolute_difference_in_changes_between_members_as_percent_of_their_mean_size": 17.7}, "LC-ωPBE-D3(BJ) against ωB97M-V": {"on_each_member's_sign": {"agree": 4, "disagree": 0}, "on_each_pair's_order": {"agree": 6, "disagree": 0}, "mean_difference": -2.08, "mean_absolute_difference_as_percent_of_the_mean_size": 2.3, "mean_absolute_difference_in_changes_between_members_as_percent_of_their_mean_size": 14.6}, "ωB97M-V in C-PCM against ωB97M-V": {"on_each_member's_sign": {"agree": 4, "disagree": 0}, "on_each_pair's_order": {"agree": 6, "disagree": 0}, "mean_difference": 4.67, "mean_absolute_difference_as_percent_of_the_mean_size": 5.3, "mean_absolute_difference_in_changes_between_members_as_percent_of_their_mean_size": 26.1}}}, {"quantity": "the free energy of the whole reaction with the neutral reagent, between separate molecules with no explicit water at 25 °C, in kJ/mol", "methods_and_checks": ["Each cluster is a free molecule, whose name gives the bond that breaks after a dash, or as atoms 1 and 2 of its SMILES, and one step's rate isn't a film's etch rate. The functionals' values are def2-TZVPD single points by PySCF 2.15.1, in SMD water unless another continuum is named, on B3LYP-D4's structures, which a learned potential proposed, and with B3LYP-D4's vibrations. Any CCSD(T) is Psi4 1.11's DLPNO, with MP2's correction to the basis limit and ωB97M-V's solvation. The separate reactants are the cluster alone, and the etchant with its waters, each at 1 mol/L but for water, which is pure.", "Against eight measured equilibria, ωB97M-V's net reactions are 28 kJ/mol (109%) too favourable for the four in which HF replaces a borate's OH, and 6 (47%) off on average for the rest."], "members": [{"member": "Si(OSiH₃)₃–OSiH₃", "ωB97M-V": 14.3, "PBE0-D3(BJ)": 15.1, "r²SCAN-D4": 16.3, "LC-ωPBE-D3(BJ)": 13.0, "CCSD(T)": 16.2, "ωB97M-V in C-PCM": 19.3}, {"member": "Si(OSiH₃)₂(CH₃)–OSiH₃", "ωB97M-V": 7.2, "PBE0-D3(BJ)": 9.1, "r²SCAN-D4": 9.4, "LC-ωPBE-D3(BJ)": 6.7, "CCSD(T)": 9.0, "ωB97M-V in C-PCM": 10.6}, {"member": "Si(OSiH₃)(CH₃)₂–OSiH₃", "ωB97M-V": 5.0, "PBE0-D3(BJ)": 5.4, "r²SCAN-D4": 7.0, "LC-ωPBE-D3(BJ)": 3.5, "CCSD(T)": 6.4, "ωB97M-V in C-PCM": 9.3}, {"member": "Si(CH₃)₃–OSiH₃", "ωB97M-V": -2.2, "PBE0-D3(BJ)": -2.0, "r²SCAN-D4": -0.6, "LC-ωPBE-D3(BJ)": -3.4, "CCSD(T)": -1.2, "ωB97M-V in C-PCM": 0.9}], "agreement": {"margin": 4.0, "all methods": {"on_each_member's_sign": {"agree": 2, "disagree": 0, "too_close_to_tell": 2}, "on_each_pair's_order": {"agree": 5, "disagree": 0, "too_close_to_tell": 1}}, "PBE0-D3(BJ) against ωB97M-V": {"on_each_member's_sign": {"agree": 3, "disagree": 0, "too_close_to_tell": 1}, "on_each_pair's_order": {"agree": 5, "disagree": 0, "too_close_to_tell": 1}, "mean_difference": 0.825, "mean_absolute_difference_as_percent_of_the_mean_size": 11.5, "mean_absolute_difference_in_changes_between_members_as_percent_of_their_mean_size": 10.6}, "r²SCAN-D4 against ωB97M-V": {"on_each_member's_sign": {"agree": 3, "disagree": 0, "too_close_to_tell": 1}, "on_each_pair's_order": {"agree": 5, "disagree": 0, "too_close_to_tell": 1}, "mean_difference": 1.95, "mean_absolute_difference_as_percent_of_the_mean_size": 27.2, "mean_absolute_difference_in_changes_between_members_as_percent_of_their_mean_size": 3.5}, "LC-ωPBE-D3(BJ) against ωB97M-V": {"on_each_member's_sign": {"agree": 2, "disagree": 0, "too_close_to_tell": 2}, "on_each_pair's_order": {"agree": 5, "disagree": 0, "too_close_to_tell": 1}, "mean_difference": -1.12, "mean_absolute_difference_as_percent_of_the_mean_size": 15.7, "mean_absolute_difference_in_changes_between_members_as_percent_of_their_mean_size": 6.0}, "CCSD(T) against ωB97M-V": {"on_each_member's_sign": {"agree": 3, "disagree": 0, "too_close_to_tell": 1}, "on_each_pair's_order": {"agree": 5, "disagree": 0, "too_close_to_tell": 1}, "mean_difference": 1.52, "mean_absolute_difference_as_percent_of_the_mean_size": 21.3, "mean_absolute_difference_in_changes_between_members_as_percent_of_their_mean_size": 6.0}, "ωB97M-V in C-PCM against ωB97M-V": {"on_each_member's_sign": {"agree": 3, "disagree": 0, "too_close_to_tell": 1}, "on_each_pair's_order": {"agree": 5, "disagree": 0, "too_close_to_tell": 1}, "mean_difference": 3.95, "mean_absolute_difference_as_percent_of_the_mean_size": 55.1, "mean_absolute_difference_in_changes_between_members_as_percent_of_their_mean_size": 12.8}}}]}